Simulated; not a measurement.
{"formula": "TlHgCl3", "space_group": "Pnma", "property": "the gap in a hybrid that is tuned to an exact condition in this crystal", "method": {"name": "an optimally tuned hybrid, starting from the crystal as relaxed in r²SCAN+rVV10", "program": "Our DFT code; Quantum ESPRESSO 7.5 and the patched development version 8.0dev_s227 for the tuning; Wannier90 4.0.3", "run_in": "an optimally tuned hybrid with spin–orbit coupling", "in_general": "It is a PBE-based variant of Wing et al.'s hybrid (arXiv:2012.03278). Exact exchange has a share 1/ε∞ at long range. At short range it is tuned until removing an electron from a valence Wannier function costs its level's depth. Elements beyond Ni bring spin–orbit coupling. On 16 simple solids' measured cells, ours missed measured gaps by 0.13 eV on average, 0.4 at worst, allowing for omitted zero-point motion. Quantum ESPRESSO gives the energies, Wannier90 the function, pydefect the images' term and our DFT code the bands. Our own scripts find the share and the function's level and spread, and take spin–orbit coupling and off-mesh edges from a simpler hybrid.", "caveats": ["With r²SCAN's permittivity in place of a hybrid's, this version's gaps lay 0.1 eV under the published method's on average in 16 solids, and 0.3 eV under at most."]}, "notes": ["The crystal as relaxed in r²SCAN+rVV10 was calculated, with no atom moved, in a hybrid based on PBE whose share of exact exchange changes smoothly with the distance between electrons, from one value to another, and is half-way at 1.3 Å. That distance, set by a range parameter of 0.2 per bohr, is held fixed. Quantum ESPRESSO and Wannier90 tuned the share, and our DFT code gave the bands.", "None of the solids behind this hybrid's stated error has an element beyond Ba, so its error here may be larger."], "structure": {"cell": {"a": 8.911, "b": 4.275, "c": 14.072}, "sites": [["Tl", "4c", 0.0601, 0.25, 0.1704], ["Hg", "4c", 0.3268, 0.25, 0.95], ["Cl", "4c", 0.2201, 0.25, 0.7909], ["Cl", "4c", 0.3441, 0.25, 0.5134], ["Cl", "4c", 0.4594, 0.25, 0.1044]], "relaxed_in": "r²SCAN+rVV10", "starting_structure": "a calculated one from the Materials Project"}, "values": {"band_gap_by_the_optimally_tuned_hybrid_in_eV": 4.38, "excess_of_the_least_direct_gap_over_the_band_gap_by_the_optimally_tuned_hybrid_in_eV": 0, "tuned_share_of_exact_exchange_at_short_range_in_%": 36.3, "spread_of_the_Wannier_function_that_it's_tuned_on_in_Å²": 1.77}, "notes_on_the_results": {"notes": ["At long range the share is 23.5%, the inverse of the electronic permittivity, which by perturbation theory in r²SCAN is 4.26, the mean of the principal values 4.07, 4.20 and 4.50.", "The share at short range was tuned on a Wannier function of the topmost isolated valence bands (15 per formula unit). Of the functions nearest to Cl, which make up 67% of the levels near the valence top, it had the highest mean level in a first trial. Its centre is at Cl, and its spread is 1.77 Å².", "In exact theory, taking an electron out of the highest filled level costs just that level's depth. A solid's bands are too spread out to show whether a hybrid obeys this, so it is asked of the function. In a cell of 60 atoms, with 0.40 eV added for the hole's periodic images, taking the electron out cost 0.19 eV more than the depth at a share of 29%, and 0.01 eV more than the depth at a share of 36%. A straight line through those gives the tuned share, 36.3%. An error of a tenth in the images' term would move that by 1.5 points.", "Band gap in the tuned hybrid, with spin–orbit coupling: 4.38 eV, direct, at the zone-boundary point k = (0, 0, 0.5). Without the coupling the band gap is 4.41 eV. The change that the coupling makes was found on a coarser k-mesh. Here k is in the reciprocal axes of the conventional cell."]}, "run_times": {"this_calculation": ["Our DFT code, r²SCAN DFPT permittivity and Born charges with their ground state (20 atoms, 36 k-points, further k-points of its own for the field's response): 20 s on 16 vCPUs (AMD EPYC).", "pydefect, image-charge correction: 2 s on 4 vCPUs (AMD EPYC).", "Our DFT code, PBE-based global hybrid single point with band energies (20 atoms, 24 k-points, bands at 7 k-points): 1.9 min on 32 vCPUs (AMD EPYC).", "Our DFT code, PBE-based global hybrid single point with band energies (20 atoms, 8 k-points, bands at 7 k-points): 1.7 min on 16 vCPUs (AMD EPYC).", "Our DFT code, range-separated hybrid single point (20 atoms, 24 k-points): 88 s on 32 vCPUs (AMD EPYC).", "Our DFT code, range-separated hybrid single point (20 atoms, 8 k-points): 41 s on 16 vCPUs (AMD EPYC).", "Our DFT code, r²SCAN+SOC single point with band energies (20 atoms, 12 k-points, with a search for the band edges over many further k-points): 29 s on 16 vCPUs (Intel Xeon).", "Our DFT code, PBE-based global hybrid+SOC single point with band energies (20 atoms, 8 k-points, bands at 2 k-points): 7.8 min on 32 vCPUs (AMD EPYC)."]}}